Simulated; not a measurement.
{"formula": "Ti4CuAu", "space_group": "P4/mmm", "property": "optical response and colour of a metal", "method": {"name": "r²SCAN", "program": "dft", "known_error": "In our tests on 21 metals, its reflectance near 633 nm missed the measured one by 4 percentage points in the median, but by 19 to 28 in copper, TiN and AuAl₂, and in an earlier test by 38 in VN."}, "notes": ["The spectrum is that of independent particles, without local fields or spin–orbit coupling. The free electrons' damping isn't calculated, but taken as 0.1 eV. The transitions between bands are smeared by 0.1 eV, and their lifetimes, which would smooth peaks and dips, are left out.", "A reflectance is a flat surface's at normal incidence, and the colour is that of its mirror reflection in daylight. They and ε are means over polarisations. The film is free-standing and has that mean ε, and the sunlight is AM1.5G. The sphere is far smaller than the wavelength, and a value for a range is a mean over photon energy.", "The lowest plasmon is taken as the first energy at which ε₁ rises through zero with an ε₂ under 2, or under 5 if that zero is sharp. The strongest peak of energy loss can lie far higher. Over 8 eV ε₁ often grazes zero, so the plasmon can be many eV wide, and another zero could have counted. Its energy hasn't been tested against measurement."], "values": {"unscreened_plasma_energy_of_free_electrons_eV": 3.1, "least_unscreened_plasma_energy_over_polarisations_eV": 2.34, "polarisation_of_plasmon_and_onset": "across c", "lowest_plasmon_eV": 13.92, "interband_onset_eV": null, "reflectance_percent": {"450 nm": 57, "550 nm": 61, "633 nm": 60, "650 nm": 60}, "permittivity_at_633_nm": {"ε1": -1.4, "ε2": 29}, "interband_ε2": {"0.5 eV": 73, "0.75 eV": 51, "1 eV": 32, "1.25 eV": 34, "1.5 eV": 33, "2 eV": 28, "3 eV": 12, "5 eV": 7.1}, "plasmonic_quality_−ε1/ε2_at_633_nm": 0.05, "colour_CIELAB": {"L*": 82, "a*": -4, "b*": 3, "C*": 5}, "sunlight_absorbed_by_an_opaque_piece_percent": 40, "daylight_through_a_10_nm_film_percent": 16, "width_of_hyperbolic_range_eV": 0.0, "absorption_of_a_small_sphere_in_water_um2_per_um3": {"400 to 700 nm": 15, "700 to 1350 nm": 3.9}, "mean_interband_ε2_from_800_to_2500_nm": 42}, "structure": {"cell": {"a": 2.967, "c": 10.966}, "sites": [["Ti", "2g", 0, 0, 0.3235], ["Ti", "2h", 0.5, 0.5, 0.1534], ["Cu", "1a", 0, 0, 0], ["Au", "1d", 0.5, 0.5, 0.5]], "relaxed_in": "r²SCAN", "starting_structure": "a calculated one from the Open Quantum Materials Database"}, "ground_state": {"method": "r²SCAN", "program": "dft", "energy_above_hull_meV_per_atom": 64, "magnetic_order": "none"}, "notes_on_the_results": {"notes": ["The free electrons' plasma energy is 3.10 eV (3.4 across c and 2.3 along c). The plasmon is given for light polarised across c, where the crystal conducts best. That polarisation's ε₁ first rises through zero at 0.44 eV, but with an ε₂ of 58 that is too damped to count as a plasmon. The lowest zero that is sharp, or has little loss, is the plasmon at 13.92 eV.", "Up to 8 eV, the mean ε₂ of the transitions between bands has a local peak of 77 at 0.4 eV. For light polarised across c, the ε₂ of the transitions between bands is already over 1 at 0.3 eV, the lowest energy that is looked at, so no onset is given. A clear window, in which it stays under 1 just above the plasmon, is looked for only where the plasmon lies under 5 eV.", "At 633 nm, by axis, ε is −2.3 + 32i across c and 0.37 + 22i along c. Depending on the polarisation, it reflects 62% across c and 55% along c, a contrast of 7 points.", "Between 0.5 and 5 eV, a small sphere of it in water absorbs with its most prominent peak at 4.88 eV, where its cross-section for each volume is 73 μm² per μm³ and ε is −2.5 + 5.9i for the polarisation that absorbs most. The sphere's plasmon needs ε₁ near −3.5 and a small ε₂.", "From 3.21 eV to 3.87 eV, ε₁ is negative for one polarisation and positive for another, and that is the widest of several such stretches. But to count as hyperbolic it has to be larger in size than ε₂ in both, and no such range is 0.05 eV wide. Within that stretch it comes nearest at 3.33 eV, where ε is −1.9 + 13i across c and 1.6 + 9.5i along c."]}, "run_times": {"this_property": ["r²SCAN single point with independent-particle optics (6 atoms, 676 k-points, 338-point k-mesh for the optics, 94 bands, k·p interpolation between the k-points): 57 s on 4 vCPUs (AMD EPYC)."]}}